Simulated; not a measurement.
{"formula": "Al6C3N2", "space_group": "R-3m", "property": "point defect", "of": {"defect": "N on C's site", "site": ["C", "6c", 0, 0, 0.1349]}, "method": {"name": "r²SCAN supercell at one k-point, searched from several starting structures in PBEsol, relaxed in VASP, given its energies by single points in our DFT code, corrected for its size, and set against HSE06's band edges", "program": "VASP 6.6.1 for the supercells' structures, with our DFT code for their energies, our DFT code for the band edges and the permittivity, and pydefect 0.10.1 for the correction", "known_error": "This sort of defect wasn't checked systematically, but donors' levels deeper than 0.1 eV were 0.4 eV from measured ones on average, and anion vacancies' 0.6 eV; formation energies were 0.5 eV off for Schottky and Frenkel pairs, nearly all in halides, and a like calculation of neutral oxygen vacancies was 0.8 eV off; those tests had no host whose gap r²SCAN closes. All those tests but the oxygen vacancies' had VASP's energies for the supercells, and not our DFT code's. The cells weren't relaxed again in our DFT code, which would usually change the energies only slightly."}, "caution": "Some of these results are doubtful; see the notes after them.", "values": {"host_band_gap_eV": 0.41, "stable_charges": [1, 0], "further_charges_may_be_stable": true, "transition_levels": [{"charges": "+1/0", "above_valence_band_eV": null, "below_conduction_band_eV": null}], "formation_energy_with_fermi_level_at_valence_band_top_eV": {"+1": -1.08, "0": null}, "formation_energy_with_fermi_level_in_mid_gap_eV": -0.88, "growth_for_these_energies": {"favours_the_defect": "most", "chemical_potentials_from_elements_at_0_K_eV": {"N": -3.26, "C": -0.51}, "in_equilibrium_with": ["the phases into which the crystal would decompose, in its place", "elemental Al", "solid AlN from the Materials Project"]}, "opposite_growth": {"chemical_potentials_from_elements_at_0_K_eV": {"N": -2.88, "C": 0.0}, "in_equilibrium_with": ["the phases into which the crystal would decompose, in its place", "elemental C", "solid Al₄C₃ from the Materials Project"], "adds_to_formation_energy_eV": 0.13}}, "structure": {"cell": {"a": 3.257, "c": 40.257}, "sites": [["Al", "6c", 0, 0, 0.0873], ["Al", "6c", 0, 0, 0.1893], ["Al", "6c", 0, 0, 0.3087], ["C", "3a", 0, 0, 0], ["C", "6c", 0, 0, 0.1349], ["N", "6c", 0, 0, 0.2636]], "relaxed_in": "r²SCAN", "starting_structure": "a measured one from the Crystallography Open Database"}, "ground_state": {"method": "r²SCAN", "program": "our DFT code", "energy_above_hull_meV_per_atom": 101, "magnetic_order": "none"}, "notes_on_the_results": {"notes": ["Its formation energy is below zero at every Fermi level, so either the crystal takes up this defect in bulk, or a competing phase that would limit it isn't listed.", "Charges from +1 to −1 were calculated, in a supercell of 99 atoms whose images lie 9.8 Å apart. There, at one mean-value k-point, away from Γ, VASP relaxed ten defect structures with PBEsol, and then, with r²SCAN, the best at each charge that the defect held. A relaxation stops, often at its first step in the second functional, once it is predicted to gain under 4 meV more in the first or 8 meV in the second, and that gain is counted. One that runs out of steps may have up to 50 meV left. The size correction (after Kumagai and Oba) uses a static permittivity of 12.2 to 13.2 by axis, from our DFT code's perturbation theory with r²SCAN. That functional gives this crystal next to no gap, so the permittivity is a rough one, from a coarse k-mesh that avoids the points of high symmetry, and with the response to a field in HSE06. Of two sites it is on the one that is lowest at a charge of +1, by 3.37 eV in PBEsol. Its other charges were started only there, and on another site its levels may differ.", "Aligned by the mean electrostatic potential, HSE06's valence-band top lies 0.47 eV below r²SCAN's, and its conduction-band bottom 0.08 eV below r²SCAN's, whose gap is 0.02 eV with the supercell's settings. Since its bands meet or nearly do, r²SCAN's edges needn't be the same states as HSE06's, so whatever rests on them is rough. Unless it is said below, a deep level stays put while those edges move, so its depth changes by that edge's shift.", "The formation energies and levels are from single points in our DFT code with r²SCAN, at the same k-point, on the structures that VASP relaxed: the perfect cell's and the defect's at charges of +1 and −1. The elements' energies are our DFT code's too, as the chemical potentials are. The structures, the spins, the orbitals that decide which states count and the band masses are VASP's. So are r²SCAN's own gap and band edges above.", "The level (+1/0) isn't settled: at a charge of 0, not every starting structure settled in the search for a distortion that traps its electron. It isn't known whether the defect can turn negative.", "At a charge of +1, it has 4 Al at 1.88 to 1.90 Å, where C had 5 Al at 1.92 to 2.19 Å (of which 1 Al is now 2.60 Å away).", "These energies put the crystal 101 meV per atom above its competing phases of other formulas, so it is taken as level with them, which narrows the chemical potentials' range or fixes them.", "At a charge of −1 the extra electrons spread widely from each of the search's usual starting structures that settled in PBEsol, whose conduction band lies too low. So four distorted starting structures were relaxed again at a k-point where that band lies 0.40 eV higher. The lowest structure that kept those electrons localised was relaxed in r²SCAN at the usual k-point, and kept them there too.", "These further numbers aren't settled. With a calculated band mass of 0.43 free-electron masses, a hydrogen-like model would bind the electron at a charge of 0 by roughly 0.035 eV.", "N₂ is taken as no richer than at 1000 K and 1 bar, and all else is at 0 K. No growth is in equilibrium with so unstable a crystal. Its own atoms' chemical potentials are on average 0.10 eV higher than those that are used, and one element's may be several times that, which would shift the formation energies, but not the levels.", "With so narrow a gap in r²SCAN the bands are far from parabolic, so the band mass is rough, and so is a shallow level's depth. Only the nearest neighbours are listed, so longer bonds may be left out.", "At one or more charges, the potentials at the distant atoms, on which the correction for the supercell's size is aligned, disagree among themselves. So that correction is unusually uncertain there, and the values that it's likeliest to spoil aren't given.", "The remaining notes are on the crystal's structure and ground state.", "The ground state's bands, in r²SCAN, touch or overlap only slightly, and that functional can close a real gap."]}, "run_times": {"this_property": ["Our DFT code, r²SCAN single point, 4 runs: from 5 s (11 atoms, 100 k-points) to 1.9 min (99 atoms, 1 k-point, charged cell) on 4 vCPUs, summing to 2.9 min.", "Our DFT code, HSE06 single point (11 atoms, 128 k-points): 14 s on 16 vCPUs (AMD EPYC).", "Our DFT code, r²SCAN single point with band energies (11 atoms, 196 k-points, bands at 4 k-points): 6 s on 4 vCPUs (AMD EPYC).", "Our DFT code, r²SCAN DFPT permittivity and Born charges with their ground state (11 atoms, 100 k-points): 41 s on 16 vCPUs (AMD EPYC).", "Our DFT code, HSE06 DFPT permittivity and Born charges with their ground state (11 atoms, 100 k-points): 31 min on 16 vCPUs (AMD EPYC).", "Our DFT code, r²SCAN DFPT Γ-point phonons with their ground state (11 atoms, 100 k-points): 2.1 min on 16 vCPUs (AMD EPYC).", "pydefect, finite-size charge corrections, 10 runs: 2 to 3 s each on 4 vCPUs (AMD EPYC), summing to 26 s.", "Its runs, timed or not, include those on the perfect crystal, and any on an element, but not those behind its hull of competing phases."]}}